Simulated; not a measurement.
{"formula": "Nb2Co3Ga", "space_group": "P6_3/mmc", "property": "Bader charges", "method": {"name": "r²SCAN, with Bader's analysis of the density", "program": "our DFT code", "known_error": "In our tests on over 100 crystals, our DFT code's and VASP's mean charges of an element differed by 0.01 e in the median, and by about 0.3 e at most, in perchlorates, where our DFT code's match a calculation with all the electrons."}, "notes": ["A Bader charge is not an oxidation state: in a salt it's usually smaller, and in an alloy it also counts how the atoms share the space.", "Our own script averages the atoms' charges, and gives any maximum of the density on a bond between two like atoms of a non-metal or metalloid to those atoms.", "Electrons between the atoms, as in an electride, count as an atom's unless the density has a maximum there.", "The remaining notes are on the crystal's structure and ground state.", "r²SCAN puts the magnetic metals Cr, Fe and Co too low in energy beside many of their compounds, so one that has been made can seem unstable, most of all where that element is among its competing phases.", "r²SCAN can give a metal moments that are too large, or that the real one lacks, and can choose the wrong order."], "structure": {"cell": {"a": 4.833, "c": 8.137}, "sites": [["Nb", "4f", "1/3", "2/3", 0.0695], ["Co", "6h", 0.8275, 0.655, 0.25], ["Ga", "2a", 0, 0, 0]], "relaxed_in": "r²SCAN", "starting_structure": "a calculated one from the Materials Project"}, "values": {"mean_charges_e": {"Nb": 0.85, "Co": -0.42, "Ga": -0.43}, "mean_basin_volumes_Å3": {"Nb": 15.0, "Co": 12.8, "Ga": 14.1}}, "ground_state": {"method": "r²SCAN", "program": "our DFT code", "energy_above_hull_meV_per_atom": 55, "magnetic_order": "ferromagnetic"}, "run_times": {"this_property": ["Our DFT code, r²SCAN single point with Bader charges (12 atoms, 600 k-points, spin-polarised): 28 s on 16 vCPUs (Intel Xeon)."]}}